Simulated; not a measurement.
{"formula": "Nd2SiO4Se", "space_group": "Pbcm", "property": "band gap", "method": {"name": "HSE06, without phonons or spin–orbit coupling", "program": "our DFT code", "known_error": "In our tests on six semiconductors with 4f electrons in the core, HSE06's gap was narrower than the measured one, mostly an edge of absorption, by 0.35 eV on average and by up to 0.6."}, "notes": ["HSE06's band edges were sought on its k-mesh, at points where the ground state's bands lie at or near their edges, and where its own levels pointed to a narrower gap. So a place that symmetry doesn't fix is usually taken from those bands, and is only rough.", "Real 4f levels can lie within the gap, and absorb light below it.", "Coordinates of k are in the reciprocal axes of the conventional cell.", "The remaining notes are on the crystal's structure and ground state.", "Nd is calculated as trivalent, with its 4f electrons held in the core, so their moment and levels are left out. Its PAW file is pslibrary's, regenerated with an added f projector that was set by agreement with VASP."], "values": {"band_gap_eV": 3.63, "gap_type": "indirect", "valence_top_at": "near k = (0.18, 0, 0)", "conduction_bottom_at": "zone-boundary point k = (0.5, 0, 0)", "least_direct_gap_eV": 3.67, "least_direct_gap_at": "zone-boundary point k = (0.5, 0, 0)"}, "structure": {"cell": {"a": 6.204, "b": 7.197, "c": 11.054}, "sites": [["Nd", "4c", 0.1079, 0.25, 0], ["Nd", "4d", 0.3718, 0.5352, 0.25], ["Si", "4c", 0.612, 0.25, 0], ["O", "8e", 0.2309, 0.5753, 0.0324], ["O", "8e", 0.4511, 0.2341, 0.6173], ["Se", "4d", 0.0781, 0.8895, 0.25]], "relaxed_in": "r²SCAN", "starting_structure": "a calculated one from the Materials Project"}, "ground_state": {"method": "r²SCAN", "program": "our DFT code", "energy_above_hull_meV_per_atom": 0, "band_gap_eV": 3.11, "magnetic_order_without_4f_moments": "none"}, "run_times": {"this_property": ["Our DFT code, HSE06 single point with band energies (32 atoms, 12 k-points, bands at 7 k-points): 6.7 min on 16 vCPUs (AMD EPYC)."]}}